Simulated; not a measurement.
{"title": "On fluorinated rutile SnO₂(110), with 9.3 F per nm², one Sn atom takes 4 HCOO in exchange for the surface's halide", "sort": "ligand exchange", "process": "A model of a step in thermal atomic layer etching. Materials and reagents are varied systematically, so this pair needn't be a known or workable etch.", "surface": "fluorinated rutile SnO₂(110), with 9.3 F per nm². The reacting atom is one of the top Sn atoms, chosen for its bonds to F. It starts with 5 O and 1 F as neighbours, of which 1 F is terminal.", "notation": "Each energy is that of its equation's right side less the left, so it's negative where energy is released. What isn't in square brackets is a gas.", "series": [{"series": "On fluorides and fluorinated surfaces, a metal atom takes 4 HCOO in exchange for the surface's halide", "what_changes": "the surface", "here": "fluorinated rutile SnO₂(110), with 9.3 F per nm²"}, {"series": "On fluorinated rutile SnO₂(110), with 9.3 F per nm², one Sn atom takes 4 of an anionic ligand in exchange for the surface's halide", "what_changes": "the ligand", "here": "HCOO"}, {"series": "On fluorinated rutile SnO₂(110), with 9.3 F per nm², one Sn atom takes one HCOO after another", "what_changes": "their number", "here": 4}, {"series": "On fluorides and fluorinated surfaces, a metal atom takes as many HCOO as its valence", "what_changes": "the surface", "here": "fluorinated rutile SnO₂(110), with 9.3 F per nm²"}], "method": {"slab": "The slab was cut from the bulk crystal, with 4 trilayers, of which the lowest 2 are held. Some of the top layer's O were each exchanged for two F, at places that were sought with the learned potential PET-MAD and ranked in r²SCAN+rVV10. Its back has the same ending, which is held too. For this record DFT relaxed all but the 78 held atoms of the slab's 156 (Sn₄₈O₈₄F₂₄), in a periodic cell of 11.71 by 11.71 Å at 70° (1.29 nm²) that is 35 Å high.", "dft": "Plane-wave PAW DFT in our DFT code, with a cutoff of 570 eV (around which the plane waves fade out), the Γ point alone, Gaussian smearing of 0.02 eV and a dipole correction. Each gas is one molecule in a box, at the same cutoff. Structures were converged on r²SCAN+rVV10's own forces, to 0.03 eV/Å unless a doubt says otherwise, by our optimiser, in which a learned potential only chooses the next point. Each energy is then a single point with a search for lower electronic states, magnetic ones included. The values in HSE06-D3(BJ), rev-vdW-DF2, RPBE and ωB97M-V are such single points on r²SCAN+rVV10's structures, and not those methods' own minima or saddles. RPBE has no dispersion term, so can put a state that dispersion binds, as it does a large adsorbed molecule, far too high.", "search": "Each changed surface was searched with the potential PET-MAD-S 1.6, learned from r²SCAN without spin, with D3(BJ) added, in 432 to 768 relaxations from random starts, short hot dynamics, ligands placed anew and hops of anions. Only forms in which every ligand is whole and bonded to the reacting atom, and no other metal atom has moved by over 1.6 Å, were counted. Those counts include a deeper search, from new starts and with more moves of anions, for the surface with 3 HCOO on its Sn atom and 3 F fewer, the surface with 4 HCOO on its Sn atom and 4 F fewer and the surface without its Sn atom and 4 F. For the surface with 4 HCOO on its Sn atom and 4 F fewer, DFT also relaxed a form that was found from another start. The vacancy was also searched without the limit on moves, which gained 0.1 eV at most. More starts were then made from these states' forms and their relatives' (with other ligands, or more or fewer, on this slab or a like one), and most were first relaxed and ranked with a second learned potential. Such a start led DFT to the given form of [the surface with 4 HCOO on its Sn atom and 4 F fewer]. This record's counts and times leave out that ranking, and the starts that weren't kept. Molecules' shapes and spins were searched with the learned potential OrbMol-v2. DFT relaxed the lowest one or few of each, and its own lowest is given. A lower form may exist."}, "known_errors": ["This sort missed our check against the temperatures at which chlorosilanes and TiCl₄ begin to etch fluoride powders, which tests only an order. Over 17 cases, the energy of an atom's whole removal from one flat face in r²SCAN+rVV10 put 28 of 38 like pairs (74%) in the measured order, where the mark was 75% and chance gives 50%. Those cases rest on seven slabs, and no other ligand or sort of surface was tested.", "A search with twice the effort and another seed led DFT to a form of one of the changed surfaces over 0.1 eV lower in 11 of 46 repeated cases (by up to 1.33 eV). Those repeats were made without any deeper search. On halides, slabs with 1.5 to 2.1 times the atoms changed 12 cases' energies by 0.076 eV on average (2.1% of their mean size), and by at most 0.22. VASP, on the same structures and where it found the same total moments, changed 26 cases' energies by 0.035 eV on average (1.3% of their mean size), and by at most 0.18. A finer k-mesh changed 24 cases' energies by 0.007 eV on average (0.2% of their mean size), and by at most 0.08.", "With two or more ligands on the atom, one search alone can miss a far lower form. ", "Molecules and crystals passed our check of the changes between like cases, against measured or tabulated enthalpies, which include the vibrations that these energies lack. r²SCAN+rVV10's mean errors, with their shares of the enthalpies' mean size, were 0.17 eV (5%) for 19 sublimations of halides, 0.10 eV (9%) for 13 gaseous dimers and adducts, 0.31 eV (33%) for 9 gas reactions that each exchange two to four F for Cl (half of it from InF₃ alone) and 0.33 eV (35%) for 4 reactions that form gaseous acetylacetonates. In the first two groups its values mostly lie above the enthalpies. On r²SCAN+rVV10's structures the four shares were 4, 8, 50 and 52% in HSE06-D3(BJ); 11, 10, 39 and 46% in rev-vdW-DF2; 43, 42, 41 and 53% in RPBE; 4, 5, 35 and 24% in ωB97M-V.", "Energies are electronic ones, extrapolated to no smearing, with no zero-point, thermal or entropy terms and no spin–orbit coupling. They hold for this slab and coverage, and the slab's size wasn't varied for this case.", "These are differences between minima. No barrier was calculated, nor any decomposition of the ligands, and each gas is the one written molecule, though some would condense or form larger ones."], "doubts": ["Binding on this face changes with the number of layers. On the bare slab, split water is bound about 0.1 eV (6%) more weakly than with five or six."], "values": [{"quantity": "energy to take up the last ligand from its acid", "definition": "[the surface with 3 HCOO on its Sn atom and 3 F fewer] + HCOOH → [the surface with 4 HCOO on its Sn atom and 4 F fewer] + HF", "eV": {"r²SCAN+rVV10": 0.7, "HSE06-D3(BJ)": 0.45, "rev-vdW-DF2": 0.61, "RPBE": 0.09, "ωB97M-V": 0.58}, "agreement": "The 4 methods with dispersion agree on the sign, and span 0.25 eV, or 36% of r²SCAN+rVV10's value. RPBE, without dispersion, has the same sign as r²SCAN+rVV10."}, {"quantity": "energy for the atom to leave with its ligands", "definition": "[the surface with 4 HCOO on its Sn atom and 4 F fewer] → [the surface without its Sn atom and 4 F] + Sn(HCOO)₄", "eV": {"r²SCAN+rVV10": 3.65, "HSE06-D3(BJ)": 3.72, "rev-vdW-DF2": 2.72, "RPBE": 0.69, "ωB97M-V": 3.92}, "agreement": "The 4 methods with dispersion agree on the sign, and span 1.20 eV, or 33% of r²SCAN+rVV10's value. RPBE, without dispersion, has the same sign as r²SCAN+rVV10."}, {"quantity": "energy for the atom to leave as its plain halide", "definition": "[the starting surface] → [the surface without its Sn atom and 4 F] + SnF₄", "eV": {"r²SCAN+rVV10": 5.96, "HSE06-D3(BJ)": 5.73, "rev-vdW-DF2": 4.69, "RPBE": 2.67, "ωB97M-V": 5.98}, "agreement": "The 4 methods with dispersion agree on the sign, and span 1.29 eV, or 22% of r²SCAN+rVV10's value. RPBE, without dispersion, has the same sign as r²SCAN+rVV10."}, {"quantity": "energy of the whole removal from this site", "definition": "[the starting surface] + 4 HCOOH → [the surface without its Sn atom and 4 F] + Sn(HCOO)₄ + 4 HF", "eV": {"r²SCAN+rVV10": 5.39, "HSE06-D3(BJ)": 5.44, "rev-vdW-DF2": 4.31, "RPBE": 3.05, "ωB97M-V": 5.58}, "agreement": "The 4 methods with dispersion agree on the sign, and span 1.27 eV, or 24% of r²SCAN+rVV10's value. RPBE, without dispersion, has the same sign as r²SCAN+rVV10."}], "notes": ["In the search for the surface with 3 HCOO on its Sn atom and 3 F fewer, the learned potential met a form 3.18 eV below its own lowest, in which a ligand broke up or bonded to another atom than a metal's, and which DFT didn't calculate. That form was passed over, so the state may be metastable.", "In the search for the surface with 4 HCOO on its Sn atom and 4 F fewer, the learned potential met a form 3.96 eV below the given one, in which a ligand broke up or bonded to another atom than a metal's, and which DFT didn't calculate. That form was passed over, so the state may be metastable.", "With 4 HCOO, 2 of the surface's own O have changed site. That state's energy includes this, on which the methods can differ much.", "With 4 HCOO, the Sn atom has moved 6.0 Å from its site, and is already partly removed."], "states": {"about": "All of these are r²SCAN+rVV10's, unless a key names another method. An atom's number is its place in the cell, and a bonded neighbour is any atom within about 1.3 times the sum of the covalent radii. A slab's gap and edges are those of the whole thin slab at its k-points, surface states and underside included, so they aren't the material's own. Where a molecule has no bound empty level, its LUMO is a state of its box. The dipole is the whole cell's, and is positive where its positive end is on top. Numbers differ from state to state. Positions are those of the reacting atom, its ligands and their bonded neighbours, or of the atoms around a vacancy, with the vacuum along +z.", "each": [{"state": "the starting surface", "formula": "Sn₄₈O₈₄F₂₄", "bonded_neighbours_Å": {"Sn139": "F151 1.90, O109 2.09, O123 2.09, O131 2.09, O127 2.09, O121 2.09"}, "bonds_that_tie_it_to_the_surface_Å": {"Sn139": [2.09, 2.09, 2.09, 2.09, 2.09]}, "bader_charges_e": {"Sn139": 2.65}, "gap_eV": {"r²SCAN+rVV10": 2.17, "HSE06-D3(BJ)": 3.29}, "band_edges_from_the_vacuum_eV": {"r²SCAN+rVV10": {"highest_filled": -9.93, "lowest_empty": -7.76}, "HSE06-D3(BJ)": {"highest_filled": -10.93, "lowest_empty": -7.64}}, "dipole_e_Å": -0.01, "positions_Å": "O109 7.16 0.92 16.07; O121 9.24 0.74 18.04; O123 6.62 -1.09 18.04; O127 5.08 1.10 18.04; O131 7.70 2.94 18.04; Sn139 7.16 0.92 18.15; F151 7.16 0.92 20.05"}, {"state": "the surface with 3 HCOO on its Sn atom and 3 F fewer", "formula": "Sn₄₈C₃H₃O₉₀F₂₁", "other_starts_relaxed_by_dft_lie_higher_by_eV": [0.0, 0.06], "bonded_neighbours_Å": {"Sn139": "O131 2.12, O127 2.16, O123 2.18, O121 2.18, O154 2.19, O164 2.21, O158 2.26"}, "bonds_that_tie_it_to_the_surface_Å": {"Sn139": [2.12, 2.16, 2.18, 2.18]}, "ligands'_bonds_to_metal_atoms_Å": ["HCOO: O154–Sn139 2.19, O156–Sn136 2.22", "HCOO: O158–Sn139 2.26, O160–Sn144 2.07", "HCOO: O162–Sn140 2.08, O164–Sn139 2.21"], "rise_from_its_starting_place_Å": 0.79, "bader_charges_e": {"Sn139": 2.6, "O154": -1.25, "O156": -1.21, "O158": -1.23, "O160": -1.23, "O162": -1.23, "O164": -1.22, "sum over the ligands": -1.87}, "gap_eV": {"r²SCAN+rVV10": 1.91, "HSE06-D3(BJ)": 2.97}, "dipole_e_Å": 1.45}, {"state": "the surface with 4 HCOO on its Sn atom and 4 F fewer", "formula": "Sn₄₈C₄H₄O₉₂F₂₀", "other_starts_relaxed_by_dft_lie_higher_by_eV": [0.58, 0.83, 0.87, 1.01, 1.1, 1.1, 1.12, 1.12], "bonded_neighbours_Å": {"Sn139": "O131 1.98, O155 2.05, O165 2.07, O163 2.10, O159 2.16, O157 2.18, C158 2.50"}, "bonds_that_tie_it_to_the_surface_Å": {"Sn139": [1.98]}, "ligands'_bonds_to_metal_atoms_Å": ["HCOO: O153–Sn144 2.21, O155–Sn139 2.05", "HCOO: O157–Sn139 2.18, C158–Sn139 2.50, O159–Sn139 2.16", "HCOO: O161–Sn141 2.09, O163–Sn139 2.10", "HCOO: O165–Sn139 2.07, O167–Sn140 2.15"], "rise_from_its_starting_place_Å": 3.14, "bader_charges_e": {"Sn139": 2.6, "O153": -1.27, "O155": -1.26, "O157": -1.2, "O159": -1.2, "O161": -1.3, "O163": -1.23, "O165": -1.25, "O167": -1.28, "sum over the ligands": -2.59}, "gap_eV": {"r²SCAN+rVV10": 1.78, "HSE06-D3(BJ)": 2.83}, "band_edges_from_the_vacuum_eV": {"r²SCAN+rVV10": {"highest_filled": -6.63, "lowest_empty": -4.85}, "HSE06-D3(BJ)": {"highest_filled": -7.49, "lowest_empty": -4.66}}, "dipole_e_Å": 2.08, "positions_Å": "O131 6.44 -3.89 19.34; Sn139 6.29 -4.11 21.29; Sn140 4.65 -1.05 18.12; Sn141 8.37 -6.40 18.04; Sn144 5.83 -8.35 18.11; O153 5.80 -7.66 20.21; C154 5.08 -7.03 20.99; O155 5.38 -5.93 21.59; H156 4.10 -7.43 21.28; O157 7.13 -2.24 22.02; C158 6.91 -2.63 23.21; O159 6.35 -3.74 23.42; H160 7.19 -1.99 24.05; O161 8.29 -6.31 20.13; C162 8.81 -5.71 21.09; O163 8.22 -4.79 21.73; H164 9.80 -6.01 21.46; O165 4.45 -3.18 21.44; C166 4.02 -2.02 21.11; O167 4.51 -1.25 20.25; H168 3.18 -1.66 21.71"}, {"state": "HCOOH", "formula": "CH₂O₂", "bonded_neighbours_Å": {"H1": "O2 0.97"}, "bader_charges_e": {"H1": 0.59, "O4": -1.21}}, {"state": "HF", "formula": "HF", "bonded_neighbours_Å": {"H1": "F2 0.92"}, "bader_charges_e": {"H1": 0.72, "F2": -0.72}}, {"state": "the surface without its Sn atom and 4 F", "formula": "Sn₄₇O₈₄F₂₀", "other_starts_relaxed_by_dft_lie_higher_by_eV": [0.21, 0.46], "bonded_neighbours_Å": {"O109": "Sn85 1.97, Sn90 1.98", "O121": "Sn135 1.94, Sn143 1.95", "O131": "Sn136 1.94, Sn143 1.95", "O123": "Sn139 1.95, Sn133 1.95", "O127": "Sn139 1.95, Sn134 1.95", "Sn139": "O123 1.95, O127 1.95, O110 2.01, O126 2.16, O129 2.16", "Sn143": "O131 1.95, O121 1.95, O111 2.01, O122 2.11, O132 2.11", "Sn133": "O123 1.95, O128 2.04, O117 2.05, O115 2.06, F144 2.09, F149 2.15"}, "gap_eV": {"r²SCAN+rVV10": 1.68, "HSE06-D3(BJ)": 2.74}, "dipole_e_Å": 1.01, "positions_Å": "O109 7.17 0.92 16.01; O121 9.44 0.78 18.42; O123 6.51 -1.29 18.44; O127 4.86 1.07 18.44; O131 7.81 3.11 18.42; Sn133 7.75 -2.73 18.02; Sn139 4.66 -0.83 18.03; Sn143 9.67 2.67 18.02"}, {"state": "Sn(HCOO)₄", "formula": "SnC₄H₄O₈", "other_starts_relaxed_by_dft_lie_higher_by_eV": [0.13], "bonded_neighbours_Å": {"Sn1": "8 O at 2.18 to 2.23, C3 2.55, C7 2.55, C15 2.55, C11 2.55"}, "bader_charges_e": {"Sn1": 2.52, "O2": -1.21, "O4": -1.21, "O6": -1.21, "O8": -1.21, "O10": -1.21, "O12": -1.21, "O14": -1.21, "O16": -1.21}, "homo_lumo_gap_eV": {"r²SCAN+rVV10": 5.59, "HSE06-D3(BJ)": 6.78}, "positions_Å": "Sn1 9.66 9.16 9.54; O2 10.36 10.78 8.17; C3 9.54 10.39 7.31; O4 8.78 9.40 7.55; H5 9.46 10.90 6.34; O6 9.52 6.99 9.04; C7 10.71 7.01 8.66; O8 11.38 8.09 8.71; H9 11.19 6.10 8.28; O10 11.22 10.13 10.81; C11 10.98 9.30 11.72; O12 10.09 8.41 11.54; H13 11.53 9.33 12.66; O14 7.55 8.75 10.13; C15 7.42 9.94 10.47; O16 8.40 10.75 10.35; H17 6.47 10.31 10.87"}, {"state": "SnF₄", "formula": "SnF₄", "bonded_neighbours_Å": {"Sn1": "F5 1.88, F4 1.88, F2 1.88, F3 1.88"}, "bader_charges_e": {"Sn1": 2.72, "F5": -0.68}}]}, "run_times": ["r²SCAN+rVV10 relaxation in our DFT code, with the learned potential PET-MAD choosing the steps, 18 runs (151 to 168 atoms): 72 to 393 s each on 16 vCPUs (AMD EPYC, AMD EPYC 9755, Intel Xeon).", "r²SCAN+rVV10 single point in our DFT code, with a search for lower electronic states, 18 runs (151 to 168 atoms): 98 to 253 s each on 16 vCPUs (AMD EPYC, AMD EPYC 9755, Intel Xeon, Intel Xeon Platinum 8488C).", "search for low forms with the learned potential PET-MAD and D3(BJ), 11 runs (151 to 168 atoms): 1,681 to 9,297 s each on 16 vCPUs (AMD EPYC, Intel Xeon).", "search for low forms with the learned potential PET-MAD and D3(BJ) (156 atoms): 2,001 s on 32 vCPUs (Intel Xeon).", "rev-vdW-DF2 single point in our DFT code, with a search for lower electronic states, 5 runs (151 to 168 atoms): 67 to 235 s each on 16 vCPUs (AMD EPYC, AMD EPYC 9755, Intel Xeon).", "RPBE single point in our DFT code, with a search for lower electronic states, 5 runs (151 to 168 atoms): 55 to 132 s each on 16 vCPUs (AMD EPYC, AMD EPYC 9755, Intel Xeon).", "HSE06-D3(BJ) single point in our DFT code, with a search for lower electronic states (156 atoms): 15 s on one H200.", "ωB97M-V single point in our DFT code, with a search for lower electronic states (156 atoms): 35 s on one H200.", "HSE06-D3(BJ) single point in our DFT code, with a search for lower electronic states, 2 runs (165 to 168 atoms): 21 to 28 s each on one H100.", "ωB97M-V single point in our DFT code, with a search for lower electronic states, 2 runs (165 to 168 atoms): 49 s each on one H100.", "search for a molecule's low forms with the learned potential OrbMol-v2, 4 runs (2 to 17 atoms): 11 to 46 s each on 8 vCPUs (AMD EPYC).", "r²SCAN+rVV10 relaxation of a molecule in our DFT code, with the learned potential OrbMol-v2 choosing the steps, 5 runs (2 to 17 atoms): 12 to 29 s each on 16 vCPUs (AMD EPYC).", "r²SCAN+rVV10 single point of a molecule in our DFT code, with a search for lower electronic states, 3 runs (2 to 5 atoms): 32 to 40 s each on 8 vCPUs (AMD EPYC).", "rev-vdW-DF2 single point of a molecule in our DFT code, with a search for lower electronic states, 3 runs (2 to 5 atoms): 18 to 21 s each on 8 vCPUs (AMD EPYC).", "RPBE single point of a molecule in our DFT code, with a search for lower electronic states, 3 runs (2 to 5 atoms): 9 to 13 s each on 8 vCPUs (AMD EPYC).", "HSE06-D3(BJ) single point of a molecule in our DFT code, with a search for lower electronic states, 2 runs (2 to 5 atoms): 19 to 28 s each on 8 vCPUs (AMD EPYC).", "ωB97M-V single point of a molecule in our DFT code, with a search for lower electronic states, 2 runs (2 to 5 atoms): 66 to 72 s each on 8 vCPUs (AMD EPYC).", "HSE06-D3(BJ) single point in our DFT code, with a search for lower electronic states, 2 runs (151 atoms): 732 to 964 s each on 16 vCPUs (AMD EPYC, Intel Xeon).", "ωB97M-V single point in our DFT code, with a search for lower electronic states, 2 runs (151 atoms): 1,204 to 1,850 s each on 16 vCPUs (AMD EPYC, Intel Xeon).", "r²SCAN+rVV10 single point of a molecule in our DFT code, with a search for lower electronic states, 2 runs (17 atoms): 42 to 64 s each on 16 vCPUs (AMD EPYC, Intel Xeon).", "rev-vdW-DF2 single point of a molecule in our DFT code, with a search for lower electronic states (17 atoms): 40 s on 16 vCPUs (AMD EPYC).", "RPBE single point of a molecule in our DFT code, with a search for lower electronic states (17 atoms): 16 s on 16 vCPUs (AMD EPYC).", "HSE06-D3(BJ) single point of a molecule in our DFT code, with a search for lower electronic states, 2 runs (5 to 17 atoms): 10 s each on one H200.", "ωB97M-V single point of a molecule in our DFT code, with a search for lower electronic states, 2 runs (5 to 17 atoms): 13 to 22 s each on one H200."]}